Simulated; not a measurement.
{"formula": "ZrAg2Zn", "space_group": "P4mm", "property": "Bader charges", "method": {"name": "r²SCAN, with Bader's analysis of the density", "program": "our DFT code", "known_error": "In our tests on over 100 crystals, our DFT code's and VASP's mean charges of an element differed by 0.01 e in the median, and by about 0.3 e at most, in perchlorates, where our DFT code's match a calculation with all the electrons."}, "notes": ["Sites are numbered by element in the order of the structure's list, and are given only where an element's atoms differ by 0.05 e or more.", "A Bader charge is not an oxidation state: in a salt it's usually smaller, and in an alloy it also counts how the atoms share the space.", "Our own script averages the atoms' charges, and gives any maximum of the density on a bond between two like atoms of a non-metal or metalloid to those atoms.", "Electrons between the atoms, as in an electride, count as an atom's unless the density has a maximum there."], "values": {"mean_charges_e": {"Zr": 1.14, "Ag": -0.39, "Zn": -0.36}, "charges_of_unlike_sites_e": {"Ag1": -0.21, "Ag2": -0.57}, "mean_basin_volumes_Å3": {"Zr": 16.6, "Ag": 19.2, "Zn": 16.1}}, "structure": {"cell": {"a": 3.164, "c": 7.103}, "sites": [["Zr", "1a", 0, 0, 0], ["Ag", "1a", 0, 0, 0.4661], ["Ag", "1b", 0.5, 0.5, 0.7171], ["Zn", "1b", 0.5, 0.5, 0.2541]], "relaxed_in": "r²SCAN", "starting_structure": "a calculated one from the Alexandria database"}, "ground_state": {"method": "r²SCAN", "program": "our DFT code", "energy_above_hull_meV_per_atom": 89, "magnetic_order": "none"}, "run_times": {"this_property": ["Our DFT code, r²SCAN single point with Bader charges (4 atoms, 2,904 k-points): 68 s on 4 vCPUs (Intel Xeon)."]}}